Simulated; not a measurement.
{"formula": "CsC2AsH6Se2", "space_group": "C2/c", "property": "lattice thermal conductivity", "of": {"temperature_K": 300}, "method": {"name": "the phonons' Boltzmann equation by relaxation times, with three-phonon and isotope scattering, and wave-like tunnelling between branches, on forces from r²SCAN", "program": "The DFT code and phono3py 4.13, with our own scripts for the force constants", "known_error": "In our tests near 300 K, some in PBEsol, crystals that were too anharmonic for this method or had imaginary modes came out at 0.3 to 4 times the measured value."}, "notes": ["Hydrogen's zero-point motion is large, and its effect on the force constants is left out.", "Wavevectors q are in the reciprocal axes of the conventional cell.", "The remaining notes are on the crystal's structure and ground state.", "The gap in r²SCAN is typically 20 to 30% too narrow, by our tests."], "caution": "Some of these results are doubtful; see the notes after them.", "structure": {"cell": {"a": 9.955, "b": 10.143, "c": 9.826, "beta": 116.33}, "sites": [["Cs", "4e", 0, 0.1084, 0.25], ["C", "8f", 0.1338, 0.4451, 0.9064], ["As", "4e", 0, 0.6729, 0.25], ["H", "8f", 0.0676, 0.4812, 0.4304], ["H", "8f", 0.1996, 0.3876, 1.0081], ["H", "8f", 0.2058, 0.4925, 0.8636], ["Se", "8f", 0.137, 0.2102, 0.6574]], "relaxed_in": "r²SCAN", "starting_structure": "a measured one from the Crystallography Open Database"}, "values": {"conductivity_W_per_m_K": null}, "ground_state": {"method": "r²SCAN", "program": "dft", "energy_above_hull_meV_per_atom": 70, "magnetic_order": "none"}, "notes_on_the_results": {"notes": ["The conductivity isn't settled, since the fitted force constants give imaginary phonons, among them one of 12i cm⁻¹ at q = (0, 2/3, 0) (in the Brillouin zone of C2/c), with 30% of its kinetic energy on As, 29% on Se, 23% on C and 11% on Cs, so the crystal may be unstable at 0 K in this method, though the error from the fit or the k-points can be as large in a soft mode.", "With the imaginary modes simply left out, phono3py gives 3.2 W/(m K) at 300 K, as a mean over directions, with principal values from 2.2 to 5.0. That is by relaxation times and tunnelling, and without four-phonon scattering. It may be far off, and counts as no value. In our test in DFT, five real crystals with modes of up to 110i cm⁻¹ came out at 0.3 to 1.9 times their measured conductivities.", "Its harmonic spectrum, by frozen waves, leaves it unsettled whether any mode is imaginary. The lowest came out at 15i cm⁻¹ at the zone-boundary point q = (1, 0, 0)."]}, "run_times": {"this_property": ["Drawing of randomly displaced supercells: 5 s on 4 vCPUs (AMD EPYC).", "r²SCAN single point, 74 runs: from 7 s (72 atoms, 4 k-points) to 41 s (120 atoms, 12 k-points) on 16 vCPUs, summing to 21 min.", "r²SCAN DFPT permittivity and Born charges with their ground state (24 atoms, 32 k-points, further k-points of its own for the field's response): 34 s on 16 vCPUs (AMD EPYC).", "phono3py, harmonic phonons, after a fit of force constants to given forces (24 atoms, 250 q-points): 3.6 min on 16 vCPUs (AMD EPYC).", "phono3py, phonon Boltzmann transport by relaxation times with three-phonon scattering, after a fit of force constants to given forces (24 atoms, 250 q-points): 7.0 min on 16 vCPUs (AMD EPYC).", "Together these used 8.5 vCPU-hours."]}}